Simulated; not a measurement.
{"material": "amorphous Hf₃₃La₃₀Al₂₉Si₈ oxide", "nominal_atomic_percent": {"Al": 10.72, "Hf": 12.2, "La": 11.09, "O": 63.03, "Si": 2.96}, "how_its_cells_were_made": "The learned potential PET-MAD-S 1.6 cooled 6 melts of about 100 atoms (starting temperature 3900 to 4500 K) at 86 to 99 K/ps, with its pressure corrected to DFT's, to 45% of their starting temperature, and then to 300 K in a few ps. VASP, in r²SCAN+rVV10 without spin, then relaxed each glass's atoms and volume at 0 K. Springs kept the hot anions from pairing. So fast a quench leaves more disorder than a real glass has, and the composition may really crystallise or unmix.", "cell": "Number 2 of 6. One cell's values scatter about the glass's.", "atoms_in_the_cell": {"Al": 11, "Hf": 12, "La": 11, "O": 63, "Si": 3}, "structure": {"method": "A learned potential's quench, last relaxed in r²SCAN+rVV10 by our DFT code.", "cubic_cell_side_angstrom": 10.929, "positions_angstrom": {"Al": [[1.96, 8.85, 10.84], [6.13, 9.77, 7.36], [9.37, 4.88, 7.76], [0.26, 0.03, 6.59], [10.46, 5.35, 2.44], [5.87, 5.61, 0.71], [0.77, 6.12, 5.71], [10.27, 7.66, 9.79], [1.21, 8.19, 7.73], [4.29, 2.98, 1.3], [7.25, 7.18, 9.33]], "Hf": [[6.55, 4.81, 6.78], [3.03, 5.57, 3.1], [1.19, 2.92, 4.58], [6.68, 10.56, 10.0], [1.45, 2.64, 1.32], [8.45, 8.35, 1.52], [3.36, 4.25, 6.39], [0.93, 8.05, 2.9], [8.26, 1.63, 7.56], [6.79, 0.82, 1.96], [8.52, 3.22, 4.52], [3.13, 10.34, 8.53]], "La": [[9.57, 0.15, 3.85], [4.08, 7.62, 5.75], [9.09, 7.87, 6.09], [3.5, 6.09, 9.52], [6.72, 5.89, 3.51], [4.9, 2.41, 9.14], [10.41, 10.85, 10.43], [8.31, 3.25, 0.06], [1.32, 2.56, 8.68], [5.17, 1.62, 4.98], [4.33, 8.75, 1.96]], "O": [[8.97, 10.38, 1.53], [7.29, 3.04, 8.71], [10.42, 1.17, 7.75], [1.57, 1.36, 2.99], [7.09, 6.43, 5.76], [8.58, 3.73, 6.67], [9.12, 4.94, 3.63], [0.13, 7.44, 4.76], [5.88, 6.44, 10.07], [4.45, 9.44, 7.18], [3.34, 7.72, 0.24], [7.15, 4.59, 1.36], [5.26, 1.98, 2.44], [10.24, 2.26, 4.81], [4.9, 4.13, 0.07], [0.41, 6.3, 9.69], [3.04, 3.74, 2.28], [8.17, 8.71, 3.7], [10.11, 4.1, 9.2], [4.68, 6.02, 2.03], [0.4, 3.7, 2.74], [2.36, 8.28, 9.04], [4.75, 10.71, 9.69], [6.63, 3.91, 4.85], [4.8, 5.83, 7.34], [8.44, 0.44, 9.37], [1.69, 5.0, 4.73], [7.99, 5.94, 8.25], [2.03, 9.28, 1.66], [1.42, 4.15, 10.71], [3.49, 10.63, 4.08], [6.6, 1.47, 0.06], [10.78, 2.01, 0.26], [6.47, 0.5, 7.8], [6.84, 8.81, 8.69], [3.15, 4.03, 8.45], [6.46, 10.7, 3.69], [5.13, 3.24, 6.83], [10.32, 5.82, 6.71], [1.96, 6.86, 6.81], [1.36, 3.5, 6.6], [6.49, 9.88, 0.95], [1.83, 10.55, 10.08], [0.76, 9.93, 3.79], [6.86, 7.24, 1.54], [2.81, 7.6, 3.65], [10.43, 8.29, 8.17], [9.93, 7.28, 2.24], [0.16, 8.63, 0.02], [8.61, 7.74, 10.38], [3.14, 2.06, 0.3], [8.18, 2.02, 2.77], [4.23, 5.45, 4.78], [3.26, 2.79, 4.96], [1.5, 9.83, 7.16], [9.81, 10.13, 5.92], [6.93, 9.31, 5.9], [9.97, 4.98, 0.71], [5.59, 8.19, 3.96], [3.11, 1.26, 7.95], [1.21, 6.11, 2.25], [7.77, 1.47, 5.6], [1.34, 0.84, 5.4]], "Si": [[1.95, 0.11, 4.02], [0.05, 4.91, 10.39], [6.75, 9.23, 4.3]]}}, "density": {"method": "The volume that VASP's r²SCAN+rVV10 gave after the learned potential's quench.", "known_error": "It was 4% from the measured density (root mean square) in 45 oxide glasses and dense films.", "g_per_cm3": 6.43}, "thermal_conductivity": {"method": "Calculated by the harmonic theory of Allen and Feldman, in r²SCAN+rVV10 without spin, by our plane-wave PAW DFT code. That relaxed the cell's atoms again at its volume, to 0.003 eV/Å, and found its force constants by perturbation theory, at 500 eV and Γ. They were interpolated to 4×4×4 wavevectors, with the long-ranged forces of the Born charges. A mode's diffusivity sums its couplings to the others by the heat flux, and we gave that sum's delta function a Gaussian's standard deviation of 1.2 meV, which is four spacings of the lower half of the modes. The modes have Bose–Einstein statistics, and the structure is frozen at every temperature. Anharmonicity, the long free paths of sound waves, any electrons' heat and a film's interfaces are left out.", "known_error": "It usually reads low, and it failed its check on films. For about 55 bulk oxide glasses at room temperature, it gave a median 0.8 of the measured value, and 0.65 to 1.1 for eight in ten. About a quarter of those were measured as diffusivities, which we multiplied by our own heat capacities. For 19 oxide and nitride films the median was 0.8 too, but that range was 0.5 to 1.6, and it predicted the changes between one laboratory's films no better than assuming none. In–Zn and In–Ga–Zn oxides read 0.45 to 0.75, and no oxide of Hf or Zr could be checked. Other temperatures are nearly unchecked, and the cold values can be much lower still, as Si₃N₄'s was at 100 K.", "cautions": ["Some of these results are doubtful; see the notes after them."], "at_300_k_w_per_m_k": 0.762, "along_x_y_and_z_at_300_k_w_per_m_k": [0.74, 0.759, 0.787], "by_temperature_w_per_m_k": {"100 K": 0.366, "150 K": 0.514, "200 K": 0.625, "250 K": 0.705, "300 K": 0.762, "400 K": 0.834, "500 K": 0.874, "600 K": 0.898}, "notes_on_the_results": {"cautions": ["In this cell, some interpolated modes away from Γ are imaginary, and are left out."]}}, "dielectric_response": {"method": "Perturbation theory in r²SCAN+rVV10 by our DFT code, on a shifted 2×2×2 mesh, with the ions' part from the harmonic modes at Γ. One soft mode can dominate that part in a cell.", "known_error": "These weren't themselves checked against measurements. In 356 oxide cells both constants were a median 2% above those of a method in VASP, whose static constant erred by about 25% against measured oxides. That one was 1.6 to 1.8 times too high for five of nine films with much La or Zr, and only 0.4 to 0.6 of the four highest measured constants, those of Nb₂O₅, SrTa₂O₆, LaLuO₃ and a bismuth borate.", "electronic_dielectric_constant": 3.79, "static_dielectric_constant": 18.5, "mean_born_charges_e": {"Al": 2.85, "Hf": 4.76, "La": 4.14, "O": -2.28, "Si": 3.26}}, "run_times": ["r²SCAN+rVV10 relaxation, perturbation theory with a field and Allen–Feldman sums in our DFT code (100 atoms): 594 s on 16 vCPUs (AMD EPYC)."]}